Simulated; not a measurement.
{"formula": "Ba2Au3Ge", "space_group": "Pmm2", "property": "optical response and colour of a metal", "method": {"name": "r²SCAN", "program": "dft", "known_error": "In our tests on 21 metals, its reflectance near 633 nm missed the measured one by 4 percentage points in the median, but by 19 to 28 in copper, TiN and AuAl₂, and in an earlier test by 38 in VN."}, "notes": ["The spectrum is that of independent particles, without local fields or spin–orbit coupling. The free electrons' damping isn't calculated, but taken as 0.1 eV. The transitions between bands are smeared by 0.1 eV, and their lifetimes, which would smooth peaks and dips, are left out.", "A reflectance is a flat surface's at normal incidence, and the colour is that of its mirror reflection in daylight. They and ε are means over polarisations. The film is free-standing and has that mean ε, and the sunlight is AM1.5G. The sphere is far smaller than the wavelength, and a value for a range is a mean over photon energy. The dip is the lowest clear local minimum from 390 to 750 nm, and its place is only rough.", "r²SCAN puts the filled d bands of Au too high, so any transitions from them begin too low, in a true metal by some tenths of an eV.", "The lowest plasmon is taken as the first energy at which ε₁ rises through zero with an ε₂ under 2, or under 5 if that zero is sharp. The strongest peak of energy loss can lie far higher."], "values": {"unscreened_plasma_energy_of_free_electrons_eV": 3.22, "least_unscreened_plasma_energy_over_polarisations_eV": 2.83, "polarisation_of_plasmon_and_onset": "along c", "lowest_plasmon_eV": 3.21, "interband_onset_eV": null, "width_of_clear_window_above_plasmon_eV": 0.0, "reflectance_percent": {"450 nm": 44, "550 nm": 43, "633 nm": 54, "650 nm": 54}, "permittivity_at_633_nm": {"ε1": -4.8, "ε2": 15}, "dip_in_reflectance": {"wavelength_nm": 520, "reflectance_percent": 40}, "interband_ε2": {"0.5 eV": 29, "0.75 eV": 19, "1 eV": 23, "1.25 eV": 20, "1.5 eV": 18, "2 eV": 13, "3 eV": 5.0, "5 eV": 7.0}, "plasmonic_quality_−ε1/ε2_at_633_nm": 0.32, "colour_CIELAB": {"L*": 73, "a*": 10, "b*": 1, "C*": 10}, "sunlight_absorbed_by_an_opaque_piece_percent": 51, "daylight_through_a_10_nm_film_percent": 40, "width_of_hyperbolic_range_eV": 0.0, "absorption_of_a_small_sphere_in_water_um2_per_um3": {"400 to 700 nm": 23, "700 to 1350 nm": 7.9}, "mean_interband_ε2_from_800_to_2500_nm": 21}, "structure": {"cell": {"a": 4.442, "b": 4.698, "c": 8.107}, "sites": [["Ba", "1a", 0, 0, 0], ["Ba", "1b", 0, 0.5, 0.4883], ["Au", "1c", 0.5, 0, 0.3318], ["Au", "1c", 0.5, 0, 0.6848], ["Au", "1d", 0.5, 0.5, 0.1352], ["Ge", "1d", 0.5, 0.5, 0.81]], "relaxed_in": "r²SCAN", "starting_structure": "a calculated one from the Alexandria database"}, "ground_state": {"method": "r²SCAN", "program": "dft", "energy_above_hull_meV_per_atom": 46, "magnetic_order": "none"}, "notes_on_the_results": {"notes": ["The free electrons' plasma energy is 3.22 eV (2.8 along a, 2.8 along b and 3.9 along c). The plasmon is given for light polarised along c, where the crystal conducts best. That polarisation's ε₁ first rises through zero at 0.78 eV, but with an ε₂ of 27 that is too damped to count as a plasmon. The lowest zero that is sharp, or has little loss, is the plasmon at 3.21 eV. By axis, the lowest plasmons are: none under 8 eV (a zero at 1.14 eV is too damped) along a, none under 8 eV (a zero at 0.66 eV is too damped) along b and 3.21 eV (a zero at 0.78 eV is too damped) along c.", "Up to 8 eV, the mean ε₂ of the transitions between bands has a local peak of 7.0 at 5.0 eV. For light polarised along c, the ε₂ of the transitions between bands is already over 1 at 0.3 eV, the lowest energy that is looked at, so no onset is given. It is over 1 at the plasmon, so no clear window, in which it would stay under 1, opens there.", "At 633 nm, by axis, ε is 2.7 + 9.1i along a, −7.7 + 22i along b and −9.4 + 14i along c. Depending on the polarisation, it reflects 36% along a, 63% along b and 64% along c, a contrast of 28 points.", "Between 0.5 and 5 eV, a small sphere of it in water absorbs with its most prominent peak at 3.06 eV, where its cross-section for each volume is 51 μm² per μm³ and ε is −2.6 + 3.2i for the polarisation that absorbs most. The sphere's plasmon needs ε₁ near −3.5 and a small ε₂.", "From 1.26 eV to 4.36 eV, ε₁ is negative for one polarisation and positive for another, and that is the widest of several such stretches. But to count as hyperbolic it has to be larger in size than ε₂ in both, and no such range is 0.05 eV wide. Within that stretch it comes nearest at 2.96 eV, where ε is 4.1 + 3.8i along a, −7.7 + 8.1i along b and −4.4 + 4.5i along c."]}, "run_times": {"this_property": ["r²SCAN single point with independent-particle optics (6 atoms, 392 k-points, 196-point k-mesh for the optics, 104 bands, k·p interpolation between the k-points): 67 s on 4 vCPUs (AMD EPYC)."]}}